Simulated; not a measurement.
{"fragment": "H", "formula": "H", "covered_by": "H*, 14 in the cell, or 14.4 a nm²", "face": "CsCl-type RuSi(110)", "about": "Part of a network of reactions for the thermal atomic layer deposition of RuSi on itself. The slab was cut from the crystal at rev-vdW-DF2's lattice (a = 2.931 Å), and is 6.3 Å thick, with its lowest 50% of atoms held and Ru and Si outermost. In rev-vdW-DF2 it had the lowest surface energy of 8 endings of 5 low-index faces that aren't polar, each in its smallest cell, at chemical potentials midway between those of the film's equilibria with its two neighbouring solids. In rev-vdW-DF2's tests of this slab with Cl, CO and an adatom, a finer k-mesh than the energies' moved an energy of adsorption by up to 0.03 eV (1.5%), a wider cell (where the site was the same) by 0.02 eV (1.1%), and more held layers by 0.04 eV (2.2%), where the percentages are of those energies' mean size. The film is taken to be this form of the crystal, though it may grow in another, or be amorphous.", "method": "Plane-wave PAW DFT in our DFT code. rev-vdW-DF2 made the structures and vibrations, from starts that learned potentials proposed, and r²SCAN+rVV10, optB88-vdW and RPBE are single points on those structures. optB88-vdW is close kin to rev-vdW-DF2, so their agreement shows little. RPBE has no dispersion, so it binds large fragments too weakly, to the slab and to each other. A star marks what is adsorbed. Energies are electronic, with no zero-point energy unless they say so. PET-MAD ran with D3 dispersion. The slab is Ru32Si32, with its lowest 32 atoms held, in a cell of 0.97 nm² by 20 Å, with a dipole correction. Its k-mesh is 2×2 shifted for structures and 3×3 for energies, which are extrapolated from a Gaussian smearing of 0.2 eV. Each energy had a search for lower electronic states. rev-vdW-DF2's also tested for a magnet, and the other methods have spin only where it found one. In a bond or a structure the slab's atoms are marked (s) and the layer's (l), and z is from the slab's highest atom under the layer alone. Atoms count as bonded within 1.22 times the sum of their covalent radii plus 0.1 Å, and hollows of different stacking aren't told apart. Wavenumbers are with the slab held still, so by the reduced mass the stretch of a bond to one of its atoms is too low, by up to about half where that atom is much the lighter. The layer is held still too, so the stretch of a heavy atom's bond to one of its light atoms can be several times too low. The layer's copies are spectators, and whatever the equation names is added to them. Every structure has that same count, which stay whole on the slab but are arranged anew, and its energy is taken against the layer alone, as its own search arranged it, which needn't be the lowest way. What is added can squeeze the spectators into the rest of a small cell, which can cost more than on a wide face at this coverage. Only a metal atom that is added, bare or in a complex, may bond to spectators, and not if one of its ligands is their like. Any other bond to one counts as another species, and so as another step. Whether such a layer would form, or last at a process's temperature, isn't tested here.", "the_layer_alone_in_rev-vdW-DF2": {"copies_by_their_bonds": {"H to 1 Ru": 14}}, "known_errors": ["Against 9 binding energies of H, O and small molecules on Ru, Rh and Ir, derived from measurements, the mean absolute error was 0.33 eV (29% of the mean size) in rev-vdW-DF2, 0.49 (43%) in r²SCAN+rVV10, 0.33 (29%) in optB88-vdW and 0.29 (25%) in RPBE. In rev-vdW-DF2, all of them were too strong. RPBE's error is mostly that of NH₃ and two alkanes, which it binds too weakly or not at all. In rev-vdW-DF2, 7 differences between them of over 0.2 eV (0.61 on average) were 25% off, and 100% had the right sign. So rev-vdW-DF2 missed our pass mark (0.2 eV and 25%, with differences under 50% off and 85% right in sign). Trends between faces are barely tested. No measured case had a halogen, a precursor or a large ligand, or was on Mo or a compound.", "That check is of clean faces. Among spectators only two values were checked, water's binding among O on Ru and CO's barrier to burning among O on Rh (with 0.44 of a layer, against the measured 0.5), and the mean absolute error was 0.18 eV (20% of the mean size) in rev-vdW-DF2, 0.33 (37%) in r²SCAN+rVV10, 0.18 (21%) in optB88-vdW and 0.27 (30%) in RPBE. These are too few for a pass.", "A lower arrangement may exist. A fragment that is no step's reactant has seldom had such a start.", "Of 161 random states and tops on covered faces, a search twice as long from another seed found one lower by over 0.1 eV for 29 (18%), by 1.12 eV at most, and only a higher one for 25. It found one for 1 of the 2 that had none.", "In 14 random cases with no spin in the narrower cells, VASP's r²SCAN+rVV10 gave the saddles' heights over their two ends within 0.008 eV of this program's on average (1.0% of their mean size), and 0.04 eV at worst."], "search": "The learned potential PET-MAD relaxed 72 starts, and then 32 changes to the lowest. Some were set aside, as it bonded to a spectator (8 starts); two spectators came within bonding distance (1 start). Another learned potential relaxed the lowest again. DFT relaxed 5 of the proposed structures.", "reaction": "0.5 H2(g) → H*", "its_energy_eV": {"covered": {"rev-vdW-DF2": -0.05, "r²SCAN+rVV10": -0.17, "optB88-vdW": 0.04, "RPBE": 0.05, "range": "0.22 eV, of values near zero (0.21 eV without RPBE)", "signs": "differ"}, "clean": {"rev-vdW-DF2": -0.22, "r²SCAN+rVV10": -0.28, "optB88-vdW": -0.19, "RPBE": -0.09}}, "rise_from_the_clean_face_eV": {"rev-vdW-DF2": 0.17, "r²SCAN+rVV10": 0.11, "optB88-vdW": 0.23, "RPBE": 0.14, "range": "0.12 eV, 74% of their mean size (0.12 eV without RPBE)", "signs": "agree"}, "in_rev-vdW-DF2": {"bonded": "H to 1 Ru", "bonded_on_the_clean_face": "H to 1 Ru", "bonds_to_the_slab_Å": {"H1–Ru(s)": [1.64]}, "bader_charge_e": -0.15, "work_function_eV": {"the_layer_alone": 4.91, "with_it": 4.79}, "wavenumbers_cm-1": "499 531 1859", "to_the_nearest_spectators_Å": ["H1–H(l) 1.87", "H1–H(l) 2.91", "H1–H(l) 2.92"], "structure_Å": "H1 0.00 0.00 1.34; Ru(s) -0.77 0.55 0.00; H(l) -1.53 1.08 1.34; H(l) 1.69 2.37 1.33; H(l) -1.68 -2.39 1.33"}, "run_times": ["a search for a fragment's layers with the learned potential PET-MAD (87 atoms): 1,477 s on 16 vCPUs (AMD EPYC).", "anneals by molecular dynamics, and relaxations with a learned potential, and not DFT (78 atoms): 50 s on one shared H100.", "relaxations with a learned potential, and not DFT, 2 runs (78 to 79 atoms): 1 to 3 s each on one shared H100.", "rev-vdW-DF2 relaxation of a slab in our DFT code, 9 runs (78 to 79 atoms): 29 to 174 s each on 16 vCPUs (AMD EPYC, Intel Xeon).", "rev-vdW-DF2 single point on a slab in our DFT code, with a search for lower electronic states, 4 runs (78 to 79 atoms): 19 to 218 s each on 16 vCPUs (AMD EPYC).", "a search for a fragment's poses with the learned potential PET-MAD (65 atoms): 61 s on 16 vCPUs (AMD EPYC).", "a search for a fragment's poses among spectators with the learned potential PET-MAD (79 atoms): 195 s on 16 vCPUs (Intel Xeon).", "r²SCAN+rVV10 single point on a slab in our DFT code, with a search for lower electronic states, 2 runs (78 to 79 atoms): 149 to 172 s each on 16 vCPUs (Intel Xeon).", "optB88-vdW single point on a slab in our DFT code, with a search for lower electronic states, 2 runs (78 to 79 atoms): 22 to 24 s each on 16 vCPUs (AMD EPYC).", "RPBE single point on a slab in our DFT code, with a search for lower electronic states, 2 runs (78 to 79 atoms): 16 to 20 s each on 16 vCPUs (AMD EPYC).", "rev-vdW-DF2 force constants of an adsorbate by finite differences in our DFT code (79 atoms): 50 s on 16 vCPUs (AMD EPYC)."]}